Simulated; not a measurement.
{"formula": "CaCo2Si2", "space_group": "I4/mmm", "property": "phonon-limited electrical resistivity", "method": {"name": "Harmonic phonons and their coupling to the electrons by linear response in r²SCAN, without spin–orbit coupling, and then the Boltzmann equation, whose result our own script scales to the converged plasma energy", "program": "dft", "known_error": "In our tests it gave 0.35 to 1.6 times the measured resistivities of 37 compounds, and typically 0.85 times."}, "notes": ["The mesh of phonons stands for a supercell 12 Å wide. The electrons' smearing of 0.4 eV, with which the phonons were calculated, can hide a weak charge-density wave. For the sums over the Fermi surface, the phonons and their coupling were interpolated onto a much denser mesh.", "The resistivity that is given without an axis is the inverse of the conductivity's mean over directions, the mean free path is a mean too, and the plasma energy a root mean square.", "In our tests on 20 superconductors, λ in r²SCAN was typically 1.5 times the value inferred from experiment."], "caution": "Some of these results are doubtful; see the notes after them.", "structure": {"cell": {"a": 3.865, "c": 9.891}, "sites": [["Ca", "2a", 0, 0, 0], ["Co", "4d", 0, 0.5, 0.25], ["Si", "4e", 0, 0, 0.3663]], "relaxed_in": "r²SCAN", "starting_structure": "a calculated one from the Materials Project"}, "values": {"resistivity_300K_microohm_cm": 12, "resistivity_by_axis_300K_microohm_cm": {"a": 14, "c": 8.4}, "resistivity_rise_300K_percent_per_K": 0.41, "resistivity_77K_microohm_cm": 1.1, "resistivity_of_8nm_wire_along_best_of_three_axes_300K_microohm_cm": 21, "current_weighted_mean_free_path_300K_nm": 15, "drude_lifetime_300K_fs": 25, "electronic_thermal_conductivity_by_wiedemann_franz_300K_W_per_m_K": 63, "plasma_energy_eV": 4.1, "plasma_energy_by_axis_eV": {"a": 3.7, "c": 4.9}, "root_mean_square_fermi_speed_1e6_m_per_s": 0.56, "states_of_both_spins_at_fermi_level_per_eV_per_atom": 0.31, "electron_phonon_coupling_lambda": 0.18, "transport_electron_phonon_coupling": 0.19, "phonon_energy_below_which_half_of_the_transport_coupling_lies_meV": 26, "phonon_energy_below_which_half_of_the_resistivity_at_77K_lies_meV": 20}, "ground_state": {"method": "r²SCAN", "program": "dft", "energy_above_hull_meV_per_atom": 0, "magnetic_order": "none"}, "notes_on_the_results": {"notes": ["In μΩ cm, the resistivity is 1207 times the transport coupling, λ_tr, over the square of the plasma energy in eV, times 0.89 for how fully 300 K excites the phonons, and times 0.98 for the rest: the current favours the states that scatter least, and the bands change within kT of the Fermi level. The rise with temperature and the value at 77 K are by Ziman's formula, which at 77 K lay 10 to 80% above the full Boltzmann equation in our tests.", "The wire is a square one along c, the best of three directions at right angles, whose walls scatter every electron diffusely. Wires in other directions may differ: in our two tests on cubic metals, they gave up to 7% more in NiAl, and about twice as much in ReO₃.", "The mean free path isn't scaled to the converged plasma energy, and its convergence with the mesh for the Fermi surface wasn't checked. With an eighth of the points on the mesh for the Fermi surface, the resistivity comes out within 1%, and the wire's differs by 1%. The full mesh's density of states is within 3% of the converged one. The phonons' own mesh wasn't refined. The phonons were calculated directly at none of the wavevectors that would double the primitive cell, so an instability there could be missed."]}, "run_times": {"this_property": ["r²SCAN single point, 2 runs (5 atoms): 3 s (147 k-points) and 12 s (1,200 k-points) on 4 vCPUs.", "r²SCAN relaxation (5 atoms, 512 k-points, 2 steps): 7 s on 4 vCPUs (Intel Xeon 6975P-C).", "r²SCAN DFPT electron–phonon coupling with its ground state, Boltzmann resistivity and Eliashberg equations (5 atoms, 9×9×9 k-mesh, 3×3×3 q-mesh, 22×22×22 fine k- and q-mesh): 13 min on 60 vCPUs (AMD EPYC).", "Together these used 13 vCPU-hours."]}}